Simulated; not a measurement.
{"material": "Pm-3m ScAl₃(100) on Fm-3m HfN(100)", "family": "joints between two conductors", "design": {"substrate": "HfN", "film": "ScAl3", "fit": 1}, "method": "One abrupt interface between two stoichiometric slabs in vacuum, at 0 K, with the film strained to the substrate. Indices are on the axes of each space group's standard setting. Each crystal was relaxed beforehand in r²SCAN+rVV10 in VASP. The learned potential PET-MAD ranked its faces and endings, and with D3 chose the arrangement, and but for magnetic metals and some other magnets set the film's thinning and inner displacements and each slab's far face, which DFT holds as they are. r²SCAN+rVV10 in our DFT code (PAW, 480 eV, dipole correction) relaxed up to 6 Å on each side of the interface, and the same atoms of each slab alone, for up to three pairs of endings. The values are those of the pair with the highest work of separation less the cost of its two cuts, which is the potential's less what the bare slabs gain in DFT.", "check_against_measurements": {"summary": "The works were compared with published values for 30 pairs. The 6 pairs of solid elements, whose values rest on estimated surface energies, were 0.27 J/m² off (root mean square), but the 24 of a metal on a carbide, nitride or boride, mostly measured as liquid drops and then raised by 28% (the median by which the solid metals' calculated surface energies exceed their liquids' measured surface tensions), were 1.3 J/m² too high on average, and their differences hardly beat predicting none (1.15 against 1.26 J/m²). The work functions of 41 faces, nearly all of elements, were 0.31 eV off, and 0.11 eV too low on average. Works between other compounds, and the distance, are unchecked. About a fifth of the library was added after this comparison: most of its magnets, ordered alloys and semimetals, every crystal of over 24 atoms, and those with Pr, Nd or a noble gas.", "properties": {"work of separation": {"bar": "missed, with an error in a change of 1.18 J/m², against a bar of 0.45 and 1.44 for predicting no change", "least_change_taken_as_resolved": "1.45 J/m²"}, "contact potential": {"bar": "missed, with an error in a change of 0.41 eV, against a bar of 0.30 and 0.82 for predicting no change", "least_change_taken_as_resolved": "0.45 eV"}}}, "warnings": ["Nothing tests how far the two crystals would react in time, or whether this interface could be grown. Other faces, endings or oxygen contents can give very different values."], "substrate": {"formula": "HfN", "space_group": "Fm-3m", "lattice_lengths_A": [4.514, 4.514, 4.514], "face": "(100)", "cells_in_the_ending": 1, "outer_planes_before_relaxing": "HfN, HfN at 2.3 Å", "on_the_relaxed_bare_face": "each element's outermost atom lies at a depth of 0.0 Å for N and 0.2 Å for Hf", "bare_work_function_eV": 2.17}, "film": {"formula": "ScAl3", "space_group": "Pm-3m", "lattice_lengths_A": [4.079, 4.079, 4.079], "face": "(100)", "cells_in_the_ending": 1, "outer_planes_before_relaxing": "Al₂, ScAl at 2.0 Å", "on_the_relaxed_bare_face": "each element's outermost atom lies at a depth of 0.0 Å for Al and 2.2 Å for Sc", "note": "The lattice lengths are the unstrained crystal's, and the bare levels the strained film's.", "bare_work_function_eV": 4.41}, "fit": "5 cells of ScAl₃(100) on 8 of HfN(100), with [02-1] along [001], in 81.5 Å² and 156 atoms; the film is strained by −1.0% and −1.0% in the plane and +0.9% along its normal", "values": {"work_of_separation_J_per_m2": 1.95, "shortest_distance_across_A": 2.52, "contact_potential_eV": 2.24}, "standard_errors": {}, "definitions": {"work_of_separation_J_per_m2": "The energy to part the interface into two relaxed slabs, with the film still strained.", "shortest_distance_across_A": "The shortest distance between an atom of the substrate and one of the film.", "contact_potential_eV": "The film's work function less the substrate's, on the bare faces that join."}, "search": ["the learned potential PET-MAD, with D3's dispersion, relaxed 32 placings of 2 pairs of endings, and has a work of separation of 1.88 J/m² for this one", "HfN ends, before relaxing and in one cell of its face, in HfN, HfN at 2.3 Å", "ScAl₃ ends, before relaxing and in one cell of its face, in Al₂, ScAl at 2.0 Å"], "other_endings": ["in the same DFT with ScAl₃ ending in ScAl, Al₂ at 2.0 Å, which ranks 0.15 J/m² behind: contact potential +1.56 eV and work of separation 1.77 J/m², with a bare work function of 3.73 eV for ScAl₃ and Al–N nearest across (its joined cell's furthest atom, of Al, moved 0.89 Å)"], "bonding": "shortest distance across 2.52 Å (Al–N, the film's atom first); contacts within 1.17 times their covalent radii and 0.7 Å of both atoms' shortest: Al–Hf 19.6 per nm² at 2.86–3.43 Å", "structure": {"cell_A": [[6.384, 6.384, 0.0], [-6.384, 6.384, 0.0], [0.0, 0.0, 38.4]], "symbols": "Hf N Hf N Hf N Hf N Hf N Hf N Hf N Hf N Hf N Hf N Hf N Hf N Hf N Hf N Hf N Hf N Hf N Hf N Hf N Hf N Hf N Hf N Hf N Hf N Hf N Hf N Hf N Hf N Hf N Hf N Hf N Hf N Hf N Hf N Hf N Hf N Hf N Hf N Hf N Hf N Hf N Hf N Hf N Hf N Hf N Hf N Hf N Hf N Sc Al Al Al Sc Al Al Al Sc Al Al Al Sc Al Al Al Sc Al Al Al Sc Al Al Al Sc Al Al Al Sc Al Al Al Sc Al Al Al Sc Al Al Al Sc Al Al Al Sc Al Al Al Sc Al Al Al Sc Al Al Al Sc Al Al Al", "substrate_atoms": 96, "positions_from_the_learned_potential_A": [[-1.59, 4.79, 7.19], [-3.19, 3.19, 6.99], [-3.19, 3.19, 9.35], [-1.59, 4.79, 9.32], [-1.6, 4.79, 11.6], [-3.19, 3.19, 11.6], [3.19, 9.58, 13.86], [-1.6, 4.79, 13.82], [-1.6, 4.79, 16.08], [3.19, 9.57, 16.19], [-3.21, 3.27, 18.49], [-1.6, 4.79, 18.22], [-1.59, 7.98, 7.19], [-3.19, 6.38, 6.99], [-3.19, 6.38, 9.35], [-1.59, 7.98, 9.32], [-1.6, 7.98, 11.6], [-3.19, 6.38, 11.6], [-3.19, 6.39, 13.86], [-1.6, 7.98, 13.83], [-1.6, 7.98, 16.09], [-3.2, 6.39, 16.19], [-3.12, 6.4, 18.5], [-1.61, 7.98, 18.24], [-4.78, 7.98, 7.19], [-6.38, 6.38, 6.99], [-6.38, 6.38, 9.35], [-4.78, 7.98, 9.32], [1.6, 1.6, 11.6], [0.0, 0.0, 11.6], [0.0, 0.0, 13.86], [1.6, 1.6, 13.86], [1.59, 1.6, 16.13], [-6.38, 6.39, 16.18], [0.03, 12.68, 18.48], [1.6, 1.6, 18.46], [1.6, 4.79, 7.19], [0.01, 3.19, 6.99], [0.0, 3.19, 9.35], [1.6, 4.79, 9.32], [1.6, 4.79, 11.6], [0.0, 3.19, 11.6], [-0.0, 3.19, 13.85], [1.6, 4.79, 13.83], [1.59, 4.79, 16.09], [0.01, 3.19, 16.2], [-0.07, 3.17, 18.5], [1.59, 4.81, 18.24], [1.6, 7.98, 7.19], [0.01, 6.38, 6.99], [0.0, 6.38, 9.35], [1.6, 7.98, 9.32], [1.6, 7.98, 11.6], [0.0, 6.38, 11.6], [0.0, 6.38, 13.85], [1.6, 7.98, 13.86], [1.59, 7.98, 16.13], [0.0, 6.39, 16.19], [0.02, 6.31, 18.49], [1.6, 7.98, 18.46], [-4.78, 4.79, 7.19], [0.01, 9.58, 6.99], [0.0, 9.57, 9.35], [-4.78, 4.79, 9.32], [-4.79, 4.79, 11.6], [-0.0, 9.58, 11.6], [-0.0, 9.57, 13.86], [-4.79, 4.79, 13.83], [1.6, 11.17, 16.09], [0.0, 9.57, 16.18], [-0.08, 9.54, 18.48], [1.6, 11.15, 18.24], [-1.59, 11.17, 7.19], [-3.19, 9.58, 6.99], [-3.19, 9.57, 9.35], [-1.59, 11.17, 9.32], [4.79, 4.79, 11.6], [3.19, 3.19, 11.6], [3.19, 3.19, 13.86], [-1.59, 11.17, 13.82], [4.78, 4.79, 16.08], [3.18, 3.19, 16.19], [3.15, 3.28, 18.48], [-1.6, 11.17, 18.24], [-1.59, 1.6, 7.19], [3.2, 6.38, 6.99], [3.19, 6.38, 9.35], [-1.59, 1.6, 9.32], [-1.6, 1.6, 11.6], [3.19, 6.38, 11.6], [3.19, 6.39, 13.86], [-1.59, 1.6, 13.83], [-1.59, 1.6, 16.09], [3.19, 6.39, 16.18], [3.27, 6.42, 18.48], [-1.58, 1.6, 18.24], [2.24, 9.9, 31.39], [3.51, 7.35, 31.41], [-2.23, 2.88, 29.37], [1.6, 7.98, 29.37], [2.24, 9.9, 27.29], [3.51, 7.34, 27.29], [-2.23, 2.89, 25.23], [1.6, 7.98, 25.23], [2.21, 9.86, 23.19], [3.54, 7.34, 23.15], [-2.2, 2.84, 21.15], [1.59, 7.98, 20.66], [-0.32, 2.24, 31.39], [-5.42, 6.07, 31.41], [1.6, 1.6, 29.37], [5.43, 6.71, 29.37], [-0.32, 2.24, 27.29], [-5.42, 6.07, 27.29], [1.6, 1.6, 25.24], [5.41, 6.73, 25.26], [-0.28, 2.21, 23.19], [-5.42, 6.04, 23.14], [1.59, 1.6, 20.65], [5.43, 6.63, 21.15], [0.96, 6.07, 31.39], [2.24, 3.52, 31.41], [2.88, 5.43, 29.37], [0.32, 4.15, 29.37], [0.96, 6.07, 27.29], [2.24, 3.51, 27.29], [2.85, 5.42, 25.26], [0.31, 4.16, 25.23], [0.98, 6.1, 23.19], [2.24, 3.54, 23.15], [2.95, 5.43, 21.15], [0.35, 4.19, 21.15], [4.79, 4.79, 31.39], [-0.32, 8.62, 31.41], [0.32, 10.54, 29.37], [-2.23, 9.26, 29.37], [4.79, 4.79, 27.29], [-0.32, 8.62, 27.29], [0.34, 10.55, 25.26], [-2.22, 9.24, 25.26], [4.79, 4.79, 23.34], [-0.34, 8.62, 23.14], [0.24, 10.53, 21.15], [-2.24, 9.34, 21.15], [-2.87, 7.35, 31.39], [-1.59, 4.79, 31.41], [-0.95, 6.71, 29.37], [-3.51, 5.43, 29.37], [-2.87, 7.34, 27.29], [-1.59, 4.79, 27.29], [-0.96, 6.7, 25.23], [-3.5, 5.42, 25.23], [-2.91, 7.37, 23.2], [-1.6, 4.79, 23.13], [-1.0, 6.74, 21.14], [-3.54, 5.39, 21.15]], "relaxed_positions_A": [[-1.59, 4.79, 7.19], [-3.19, 3.19, 6.99], [-3.19, 3.19, 9.35], [-1.59, 4.79, 9.32], [-1.6, 4.79, 11.6], [-3.19, 3.19, 11.6], [3.19, 9.57, 13.87], [-1.6, 4.79, 13.79], [-1.6, 4.79, 16.09], [3.2, 9.57, 16.21], [-3.2, 3.25, 18.51], [-1.6, 4.79, 18.23], [-1.59, 7.98, 7.19], [-3.19, 6.38, 6.99], [-3.19, 6.38, 9.35], [-1.59, 7.98, 9.32], [-1.6, 7.98, 11.6], [-3.19, 6.38, 11.6], [-3.2, 6.39, 13.87], [-1.6, 7.98, 13.8], [-1.6, 7.98, 16.1], [-3.2, 6.38, 16.21], [-3.14, 6.39, 18.51], [-1.63, 7.98, 18.26], [-4.78, 7.98, 7.19], [-6.38, 6.38, 6.99], [-6.38, 6.38, 9.35], [-4.78, 7.98, 9.32], [1.6, 1.6, 11.6], [0.0, 0.0, 11.6], [0.01, 0.01, 13.87], [1.6, 1.6, 13.82], [1.6, 1.6, 16.11], [-6.38, 6.38, 16.21], [0.03, 12.7, 18.5], [1.6, 1.6, 18.37], [1.6, 4.79, 7.19], [0.01, 3.19, 6.99], [0.0, 3.19, 9.35], [1.6, 4.79, 9.32], [1.6, 4.79, 11.6], [0.0, 3.19, 11.6], [0.01, 3.19, 13.87], [1.6, 4.79, 13.8], [1.6, 4.8, 16.1], [0.0, 3.2, 16.21], [-0.06, 3.19, 18.51], [1.6, 4.82, 18.26], [1.6, 7.98, 7.19], [0.01, 6.38, 6.99], [0.0, 6.38, 9.35], [1.6, 7.98, 9.32], [1.6, 7.98, 11.6], [0.0, 6.38, 11.6], [0.0, 6.39, 13.87], [1.6, 7.98, 13.82], [1.6, 7.98, 16.11], [-0.0, 6.39, 16.21], [0.0, 6.33, 18.51], [1.6, 7.98, 18.37], [-4.78, 4.79, 7.19], [0.01, 9.58, 6.99], [0.0, 9.57, 9.35], [-4.78, 4.79, 9.32], [-4.79, 4.79, 11.6], [0.0, 9.58, 11.6], [0.01, 9.57, 13.87], [-4.79, 4.79, 13.8], [1.6, 11.16, 16.1], [-0.01, 9.57, 16.21], [-0.07, 9.54, 18.5], [1.59, 11.14, 18.26], [-1.59, 11.17, 7.19], [-3.19, 9.58, 6.99], [-3.19, 9.57, 9.35], [-1.59, 11.17, 9.32], [4.79, 4.79, 11.6], [3.19, 3.19, 11.6], [3.18, 3.18, 13.87], [-1.6, 11.17, 13.8], [4.79, 4.79, 16.1], [3.19, 3.2, 16.21], [3.16, 3.26, 18.5], [-1.6, 11.17, 18.27], [-1.59, 1.6, 7.19], [3.2, 6.38, 6.99], [3.19, 6.38, 9.35], [-1.59, 1.6, 9.32], [-1.6, 1.6, 11.6], [3.19, 6.38, 11.6], [3.18, 6.39, 13.87], [-1.6, 1.6, 13.8], [-1.59, 1.6, 16.1], [3.2, 6.39, 16.21], [3.26, 6.42, 18.5], [-1.57, 1.59, 18.26], [2.23, 9.9, 31.44], [3.51, 7.35, 31.46], [-2.23, 2.88, 29.42], [1.6, 7.99, 29.42], [2.23, 9.9, 27.34], [3.51, 7.35, 27.34], [-2.23, 2.88, 25.28], [1.6, 7.98, 25.28], [2.21, 9.88, 23.24], [3.52, 7.35, 23.18], [-2.19, 2.87, 21.16], [1.59, 7.98, 20.89], [-0.32, 2.24, 31.44], [-5.43, 6.07, 31.46], [1.6, 1.6, 29.42], [5.43, 6.71, 29.42], [-0.32, 2.24, 27.34], [-5.43, 6.07, 27.34], [1.59, 1.6, 25.28], [5.42, 6.72, 25.3], [-0.31, 2.21, 23.24], [-5.42, 6.06, 23.18], [1.6, 1.6, 20.89], [5.38, 6.65, 21.18], [0.96, 6.07, 31.44], [2.23, 3.52, 31.46], [2.87, 5.43, 29.42], [0.32, 4.16, 29.42], [0.96, 6.07, 27.34], [2.23, 3.52, 27.34], [2.86, 5.42, 25.3], [0.31, 4.16, 25.28], [0.98, 6.08, 23.24], [2.23, 3.52, 23.18], [2.93, 5.38, 21.18], [0.32, 4.2, 21.16], [4.79, 4.79, 31.44], [-0.32, 8.63, 31.46], [0.32, 10.54, 29.42], [-2.23, 9.26, 29.42], [4.79, 4.79, 27.34], [-0.32, 8.62, 27.34], [0.33, 10.54, 25.3], [-2.23, 9.25, 25.3], [4.79, 4.79, 23.35], [-0.33, 8.61, 23.18], [0.26, 10.59, 21.18], [-2.19, 9.32, 21.18], [-2.87, 7.35, 31.44], [-1.6, 4.8, 31.46], [-0.96, 6.71, 29.42], [-3.51, 5.43, 29.42], [-2.87, 7.34, 27.34], [-1.6, 4.79, 27.34], [-0.96, 6.7, 25.28], [-3.51, 5.43, 25.28], [-2.89, 7.37, 23.24], [-1.6, 4.79, 23.16], [-1.01, 6.71, 21.16], [-3.52, 5.38, 21.16]], "largest_force_eV_per_A": 0.058}, "run_times": ["structure search with the learned potential PET-MAD and D3 (156 atoms): 233 s on 16 vCPUs (AMD EPYC).", "r²SCAN+rVV10 relaxation of a slab in our DFT code, 5 runs (60 to 156 atoms): 17 to 430 s each on 16 vCPUs (AMD EPYC, Intel Xeon).", "r²SCAN+rVV10 single point of a slab in our DFT code, 5 runs (60 to 156 atoms): 18 to 431 s each on 16 vCPUs (AMD EPYC, Intel Xeon)."]}